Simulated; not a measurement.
{"formula": "Ba3Cu2Si4", "space_group": "C2/m", "property": "orbital make-up of the electronic states", "method": {"name": "r²SCAN, with Löwdin's projections of the states", "program": "our DFT code", "known_error": "In our tests on 61 crystals, our DFT code and VASP agreed within 0.05 eV on a centre and 1 point on a share nine times in ten, but another choice of orbitals often changes a share by 10 to 60% of itself, and typically moves a centre by 0.1 eV, or by 0.3 for an early metal's d and 0.7 for a metal's p."}, "notes": ["Our DFT code projects the states on free atoms' orbitals, made orthogonal by Löwdin's method, and our own script averages over energy, so counts and shares are approximate.", "A shell's centre is the mean energy of the middle 80% of its filled states, over all its element's atoms, and its marks are the means around their 10% and 90% points. Its count includes its share of the bonds, so a formally empty shell has one too.", "Energies are from the Fermi level, and states are counted down to −12 eV, or −17 for Ba 5p and Si 3p. A shell may have gaps between its marks, so its centre is a mean and needn't be a level. Weight in a distant band can pull a mark far out, and the centre too.", "Densities of states are of both spins, and are converged to about 5%, except beside narrow peaks and in dips. Those at the Fermi level are averaged over about 0.1 eV, so beside a steep edge they take in its tail.", "The rest of the states lies in shells that aren't named, such as most elements' outer s, or in no orbital, as between the atoms. Most metals' empty p shells aren't projected on, so their neighbours' counts and shares take in part of that weight.", "The empty d shell of Ba is projected on for the shares, and not for the counts.", "The d shell of Ba is wide enough to take in part of the neighbours' states, so its weight at the Fermi level can be too high.", "These states are calculated without spin–orbit coupling, which would split Ba 5p."], "values": {"filled_shells": {"Ba 5p": {"electrons_per_atom": 6.0, "centre_eV": -13.53, "lower_mark_eV": -13.9, "upper_mark_eV": -12.9}, "Cu 3d": {"electrons_per_atom": 9.8, "centre_eV": -3.04, "lower_mark_eV": -3.6, "upper_mark_eV": -2.2}, "Si 3p": {"electrons_per_atom": 3.5, "centre_eV": -2.28, "lower_mark_eV": -6.2, "upper_mark_eV": -0.4}}, "states_at_the_fermi_level_per_eV_per_atom": 0.64, "mean_states_per_eV_per_atom_in_ranges_from_the_fermi_level": {"−1.5 to 0 eV": 0.58, "−0.3 to 0 eV": 0.58, "0 to 0.3 eV": 0.46, "0 to 1.5 eV": 0.41}, "shares_at_the_fermi_level_percent": {"Si 3p": 47, "Ba 5d": 37, "Cu 3d": 7, "the rest": 9}, "states_at_the_fermi_level_per_eV_per_atom_of_its_element": {"Ba 5d": 0.71, "Cu 3d": 0.2, "Si 3p": 0.68}}, "structure": {"cell": {"a": 12.466, "b": 4.121, "c": 8.859, "beta": 91.48}, "sites": [["Ba", "2a", 0, 0, 0], ["Ba", "4i", 0.3338, 0, 0.3358], ["Cu", "4i", 0.3906, 0, 0.7217], ["Si", "4i", 0.0527, 0, 0.3893], ["Si", "4i", 0.2807, 0, 0.938]], "relaxed_in": "r²SCAN", "starting_structure": "a calculated one from the Alexandria database"}, "ground_state": {"method": "r²SCAN", "program": "our DFT code", "energy_above_hull_meV_per_atom": 38, "magnetic_order": "none"}, "notes_on_the_results": {"notes": ["Within 1.5 eV of the Fermi level the density of states, per eV and atom and averaged over about 0.1 eV, is highest (0.83) at the lower end of that range. Within 1.5 eV of the Fermi level it is lowest (0.25) at the upper end of that range."]}, "run_times": {"this_property": ["Our DFT code, r²SCAN single point with density of states, 2 runs (9 atoms, 324 k-points, 2,312-point k-mesh for the density of states): 51 to 59 s each on 16 vCPUs (AMD EPYC).", "Of these, the runs added for the analysis of the shells (methods run: r²SCAN) used 16 vCPU-minutes.", "Of these, the runs added for the analysis of the Fermi level (methods run: r²SCAN) used 14 vCPU-minutes.", "A calculation may also rest on runs that weren't added for it."]}}